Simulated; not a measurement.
{"formula": "Tl3TmSc2Te6", "space_group": "C2/m", "property": "effective masses", "method": {"name": "r²SCAN+rVV10 without spin–orbit coupling or phonons, as the bare bands' conductivity masses, averaged over each edge's carriers at 300 K", "program": "Our DFT code and BoltzTraP2 26.3.1", "known_error": "We have no test with 4f electrons in the core, and in our tests on two lead chalcogenides, of whose gaps spin–orbit coupling takes much, masses without it were about four times the measured ones or more."}, "notes": ["A carrier's mass is the harmonic mean over directions.", "The distance to the next band is the least at one k-point, among the states within 0.1 eV of the edge.", "Spin–orbit coupling on its heavy atoms can change the masses markedly.", "Real 4f levels, which are left out, can lie within the gap, and then take the place of a band edge.", "Coordinates of k are in the reciprocal axes of the conventional cell.", "The remaining notes are on the crystal's structure and ground state.", "Tm is calculated as trivalent, with its 4f electrons held in the core, so their moment and levels are left out. Its PAW file is pslibrary's, regenerated with an added f projector that was set by agreement with VASP.", "Tm's empty 4f level may really lie below the conduction band, and narrow the gap.", "Without spin–orbit coupling, a narrow gap in r²SCAN+rVV10 of a compound of Sb, Te, Hg or Tl can be too wide as well as too narrow."], "caution": "Some of these results are doubtful; see the notes after them.", "structure": {"cell": {"a": 7.398, "b": 12.805, "c": 8.429, "beta": 106.99}, "sites": [["Tl", "2a", 0, 0, 0], ["Tl", "4g", 0, 0.3369, 0], ["Tm", "2d", 0, 0.5, 0.5], ["Sc", "4h", 0, 0.1671, 0.5], ["Te", "4i", 0.2266, 0, 0.705], ["Te", "8j", 0.2401, 0.3293, 0.7081]], "relaxed_in": "r²SCAN+rVV10", "starting_structure": "a calculated one from the Alexandria database"}, "values": {"electron_mass_mₑ": 0.82, "electron_masses_by_direction_mₑ": {"along a": 0.53, "along b": 0.58, "normal to the ab plane": 19}, "electron_density_of_states_mass_mₑ": 4.0, "effective_density_of_conduction_states_at_300_K_per_cm3": 2e+20, "conduction_bottom_at": "zone-boundary point k = (0, 1, 0.5)", "distance_to_the_next_conduction_band_eV": 0.06, "hole_mass_mₑ": 0.2, "hole_masses_by_direction_mₑ": {"normal to the ab plane": 0.13, "along a": 0.28, "along b": 0.28}, "hole_density_of_states_mass_mₑ": 0.21, "effective_density_of_valence_states_at_300_K_per_cm3": 2.4e+18, "valence_top_at": "zone-boundary point k = (0, 0, 0.5)", "distance_to_the_next_valence_band_eV": 0.92}, "ground_state": {"method": "r²SCAN+rVV10", "program": "our DFT code", "energy_above_hull_meV_per_atom": 2, "magnetic_order_without_4f_moments": "none"}, "notes_on_the_results": {"notes": ["HSE06 puts the conduction bottom near k = (0.49, 0.5, −0.2), so the electrons' masses may differ from these.", "Spin–orbit coupling, which is left out, may take much of so narrow a gap or invert it, which would make these masses false.", "The remaining notes are on the crystal's structure and ground state.", "A further run in VASP shows that spin–orbit coupling may open, close or invert a gap in the ground state."]}, "run_times": {"this_property": ["Our DFT code, r²SCAN+rVV10 single point with band energies, 6 runs (12 atoms, 63 k-points): from 17 s (bands at 266 k-points) to 63 s (bands at 320 k-points) on 16 vCPUs, summing to 3.7 min.", "BoltzTraP2, band interpolation and Boltzmann transport (12 atoms, 4 bands, 664 irreducible k-points): 24 s on 4 vCPUs (AMD EPYC).", "Together these used 61 vCPU-minutes."]}}